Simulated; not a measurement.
{"series": "Loss of NEtMe from Zr(NEtMe)3Z as a radical, in the gas", "what_changes": "the ligand Z, which stays", "about": "These values are gathered from the members' own records, and the series may have further members that aren't given here. A pair of members is compared in the methods that have both. The methods disagree on it if two put it in opposite orders, each by more than any stated margin, and it's otherwise too close to tell if one is within that margin. Signs are counted likewise. A percentage is null where the mean size is within the margin. Agreement between methods doesn't show that they're right.", "quantities": [{"quantity": "the reaction's enthalpy at 298 K, in kJ/mol", "methods_and_checks": ["Single points, in Gaussian bases, on PBE0-D3(BJ) structures, with shared vibrational and spin–orbit terms. CCSD(T) is in a triple-zeta basis, with MP2's correction to quadruple zeta. A member may never have been made. The check that follows covers only the members that are marked as within it. On 30 measured transition metals' bond enthalpies (nearly all to F, Cl or methyl, and none of them to Zr or Hf), ωB97M-V is off by a mean of 18 kJ/mol (4.8%), and passes the marks that were set beforehand."], "members": [{"member": "ZrCp(NEtMe)3 (Z = Cp)", "ωB97M-V": 340.6, "PBE0-D3(BJ)": 326.0, "r²SCAN-D4": 317.2, "ωB97M(2)": 348.5}, {"member": "Zr(MeCp)(NEtMe)3 (Z = MeCp, methylcyclopentadienyl)", "ωB97M-V": 346.7, "PBE0-D3(BJ)": 329.4, "r²SCAN-D4": 321.3, "ωB97M(2)": 353.4}, {"member": "Zr(NEtMe)4 (Z = NEtMe, ethylmethylamido)", "ωB97M-V": 372.9, "PBE0-D3(BJ)": 355.8, "r²SCAN-D4": 342.8, "ωB97M(2)": 375.2}], "agreement": {"margin": 4.0, "all methods": {"on_each_member's_sign": {"agree": 3, "disagree": 0}, "on_each_pair's_order": {"agree": 2, "disagree": 0, "too_close_to_tell": 1}}, "PBE0-D3(BJ) against ωB97M-V": {"on_each_member's_sign": {"agree": 3, "disagree": 0}, "on_each_pair's_order": {"agree": 2, "disagree": 0, "too_close_to_tell": 1}, "mean_difference": -16.3, "mean_absolute_difference_as_percent_of_the_mean_size": 4.6, "mean_absolute_difference_in_changes_between_members_as_percent_of_their_mean_size": 8.4}, "r²SCAN-D4 against ωB97M-V": {"on_each_member's_sign": {"agree": 3, "disagree": 0}, "on_each_pair's_order": {"agree": 3, "disagree": 0}, "mean_difference": -26.3, "mean_absolute_difference_as_percent_of_the_mean_size": 7.4, "mean_absolute_difference_in_changes_between_members_as_percent_of_their_mean_size": 20.7}, "ωB97M(2) against ωB97M-V": {"on_each_member's_sign": {"agree": 3, "disagree": 0}, "on_each_pair's_order": {"agree": 3, "disagree": 0}, "mean_difference": 5.63, "mean_absolute_difference_as_percent_of_the_mean_size": 1.6, "mean_absolute_difference_in_changes_between_members_as_percent_of_their_mean_size": 17.3}}}, {"quantity": "the length of the bond that breaks, in Å", "methods_and_checks": ["Relaxed in PBE0-D3(BJ), in the DFT code. On 33 measured gas-phase bond lengths, PBE0-D3(BJ) is off by a mean of 0.009 Å (0.5%), and passes the marks that were set beforehand."], "members": [{"member": "ZrCp(NEtMe)3 (Z = Cp)", "PBE0-D3(BJ)": 2.071}, {"member": "Zr(MeCp)(NEtMe)3 (Z = MeCp, methylcyclopentadienyl)", "PBE0-D3(BJ)": 2.079}, {"member": "Zr(NEtMe)4 (Z = NEtMe, ethylmethylamido)", "PBE0-D3(BJ)": 2.067}]}]}